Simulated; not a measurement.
{"formula": "CsFePaN3", "space_group": "P2_1/m", "property": "orbital make-up of the electronic states", "method": {"name": "r²SCAN, with Löwdin's projections of the states", "program": "our DFT code", "known_error": "In our tests on 61 crystals, our DFT code and VASP agreed within 0.05 eV on a centre and 1 point on a share nine times in ten, but another choice of orbitals often changes a share by 10 to 60% of itself, and typically moves a centre by 0.1 eV, or by 0.3 for an early metal's d and 0.7 for a metal's p."}, "notes": ["Our DFT code projects the states on free atoms' orbitals, made orthogonal by Löwdin's method, and our own script averages over energy, so counts and shares are approximate.", "A shell's centre is the mean energy of the middle 80% of its filled states, over all its element's atoms, and its marks are the means around their 10% and 90% points. Its count includes its share of the bonds, so a formally empty shell has one too.", "What a shell has below the lowest energy that is counted, as in the 2s bands of N, O and F, is left out, so its count can be short.", "Energies are from the valence-band top, and states are counted down to −12 eV, or −17 for Cs 5p. A shell may have gaps between its marks, so its centre is a mean and needn't be a level. Weight in a distant band can pull a mark far out, and the centre too.", "In reality the 5f states of Pa are much changed by spin–orbit coupling and by correlation, which are left out, so their figures are only a rough guide.", "The shares of the highest filled and the lowest empty state are means over any states that are degenerate with them. Those within 0.3 eV can differ, since a flatter band nearby can outweigh that state.", "The rest of the states lies in shells that aren't named, such as most elements' outer s, or in no orbital, as between the atoms. Most metals' empty p shells aren't projected on, so their neighbours' counts and shares take in part of that weight.", "The empty d shell of Cs isn't projected on, so the other atoms' shares take in part of that weight.", "The d shell of Pa is wide enough to take in part of the neighbours' states, so its weight in the filled states can be too high.", "These states are calculated without spin–orbit coupling, which would split Cs 5p.", "The remaining notes are on the crystal's structure and ground state.", "Few compounds of Pa have been made, so a missing competing phase is likelier than usual.", "r²SCAN can choose the wrong magnetic order, or give one to a crystal that really has none."], "caution": "The crystal's structure or ground state is in some doubt; see the notes after the results.", "values": {"filled_shells": {"Cs 5p": {"electrons_per_atom": 5.9, "centre_eV": -9.54, "lower_mark_eV": -10.3, "upper_mark_eV": -9.0}, "Fe 3d": {"electrons_per_atom": 6.3, "centre_eV": -3.07, "lower_mark_eV": -5.6, "upper_mark_eV": -0.5}, "Pa 6d": {"electrons_per_atom": 1.9, "centre_eV": -3.28, "lower_mark_eV": -6.5, "upper_mark_eV": -1.5}, "Pa 5f": {"electrons_per_atom": 1.6, "centre_eV": -1.88, "lower_mark_eV": -4.1, "upper_mark_eV": -0.8}, "N 2p": {"electrons_per_atom": 4.0, "centre_eV": -3.0, "lower_mark_eV": -5.5, "upper_mark_eV": -1.1}}, "shares_within_0.3_eV_of_the_valence_band_top_percent": {"Fe 3d": 62, "N 2p": 19, "Pa 5f": 5, "Pa 6d": 4, "the rest": 10}, "shares_within_0.3_eV_of_the_conduction_band_bottom_percent": {"Fe 3d": 58, "N 2p": 20, "Pa 5f": 13, "Pa 6d": 3, "the rest": 6}, "shares_of_the_highest_filled_state_percent": {"Fe 3d": 61, "N 2p": 19, "Pa 5f": 6, "Pa 6d": 4, "the rest": 10}, "shares_of_the_lowest_empty_state_percent": {"Fe 3d": 61, "N 2p": 18, "Pa 5f": 10, "Pa 6d": 3, "the rest": 9}}, "structure": {"cell": {"a": 8.412, "b": 3.619, "c": 8.595, "beta": 109.73}, "sites": [["Cs", "2e", 0.2077, 0.25, 0.228], ["Fe", "2e", 0.0622, 0.25, 0.6117], ["Pa", "2e", 0.6625, 0.25, 0.149], ["N", "2e", 0.1694, 0.25, 0.8413], ["N", "2e", 0.515, 0.25, 0.8769], ["N", "2e", 0.8756, 0.25, 0.4156]], "relaxed_in": "r²SCAN", "starting_structure": "a calculated one from the Alexandria database"}, "ground_state": {"method": "r²SCAN", "program": "our DFT code", "energy_above_hull_meV_per_atom": 36, "magnetic_order": "antiferromagnetic"}, "notes_on_the_results": {"notes": ["The highest energy at which Cs 5p holds most of the states is −8.65 eV, and the next band begins 1.90 eV above that.", "The remaining notes are on the crystal's structure and ground state.", "Without a U, the gap in r²SCAN of a compound with moments on an open d shell can be several times too narrow."]}, "run_times": {"this_property": ["Our DFT code, r²SCAN single point with density of states (12 atoms, 128 k-points, 735-point k-mesh for the density of states, spin-polarised): 4.2 min on 16 vCPUs (Intel Xeon)."]}}